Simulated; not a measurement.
{"formula": "Mo2MnB2", "space_group": "Immm", "property": "magnetic ordering temperature, exchange couplings and magnons", "method": {"name": "r²SCAN linear response, with a classical Monte Carlo", "program": "The DFT code and UppASD 6.0.2"}, "notes": ["The spins are turned slightly, with all the electrons free to relax, and the energy is mapped on E = −Σ J e·e over pairs of unit vectors, so a positive J favours parallel spins.", "The model leaves out anisotropy, which can hold a collinear order against a small gain.", "The Curie–Weiss temperature is much rougher than an ordering temperature, and can have the wrong sign where couplings compete.", "A coupling's neighbours are the number of such pairs that an atom of its first site has, on average.", "The remaining notes are on the crystal's structure and ground state.", "r²SCAN can give a metal moments that are too large, or that the real one lacks, and can choose the wrong order."], "caution": "Some of these results are doubtful; see the notes after them.", "values": {"curie_temperature_K": null, "mean_field_temperature_K": null, "curie_weiss_temperature_K": 386, "model_keeps_the_order": false, "magnon_bandwidth_meV": null, "mean_spins_with_what_they_induce_μB": {"Mn": 2.23}, "chief_couplings": [{"pair": "Mn–Mn", "distance_Å": 3.16, "neighbours": 2, "J_meV": 17.6}, {"pair": "Mn–Mn", "distance_Å": 4.54, "neighbours": 8, "J_meV": 16.0}, {"pair": "Mn–Mn", "distance_Å": 4.71, "neighbours": 2, "J_meV": -18.5}, {"pair": "Mn–Mn", "distance_Å": 5.68, "neighbours": 4, "J_meV": 3.1}, {"pair": "Mn–Mn", "distance_Å": 6.33, "neighbours": 2, "J_meV": -4.3}, {"pair": "Mn–Mn", "distance_Å": 6.37, "neighbours": 8, "J_meV": -10.7}, {"pair": "Mn–Mn", "distance_Å": 7.76, "neighbours": 4, "J_meV": 3.3}]}, "structure": {"cell": {"a": 3.165, "b": 4.711, "c": 7.081}, "sites": [["Mo", "4i", 0, 0, 0.2966], ["Mn", "2b", 0, 0.5, 0.5], ["B", "4g", 0, 0.3074, 0]], "relaxed_in": "r²SCAN", "starting_structure": "a calculated one from the Open Quantum Materials Database"}, "ground_state": {"method": "r²SCAN", "program": "dft", "energy_above_hull_meV_per_atom": 70, "magnetic_order": "ferromagnetic"}, "notes_on_the_results": {"notes": ["In this calculation it is a metal.", "All of one atom's couplings add up to: Mn +99.8 meV. The model fades them out between 12 and 24 Å, and each sum is of the faded ones, though the chief couplings are given whole. Couplings that aren't listed change these sums markedly.", "Cooled in UppASD, the model ends in a spiral with a period of about 10 Å, 18 meV per spin below this order. That gain is 26.9% of the cooled state's energy. In that state the Mn–Mn pairs at 4.54 Å that are parallel in this order have a mean cosine of +0.49, and the Mn–Mn pairs at 6.37 Å that are parallel in this order have a mean cosine of −0.66.", "In a classical Monte Carlo (UppASD) the cooled state orders at 373 K, against 528 K in mean field. Since that state isn't the collinear order that was calculated, neither of its temperatures is given as a value. Couplings from small turns may not hold so far from the calculated order, so they suggest only that turning some spins would lower it.", "The response is on a k-mesh of 2,592 points, with a smearing of 0.1 eV.", "A metal's distant couplings converge slowly. In our test on 142 metals of up to 16 atoms, by the force theorem, a k-mesh 1.5 times as fine, with the couplings faded out by 36 Å, changed the mean-field temperature by a median 1%. It changed those stiffnesses and magnon speeds that we would give as values by a median 3%, and one in ten by over 14%, and it reversed the order's stability against small turns in 9 of the metals.", "The remaining notes are on the crystal's structure and ground state.", "The crystal lies 70 meV per atom above another structure of this formula, one from the Materials Project in space group P4/mbm."]}, "run_times": {"this_property": ["r²SCAN single point (5 atoms, 288 k-points, spin-polarised, light settings): 5 s on 4 vCPUs (AMD EPYC).", "r²SCAN single point with exchange couplings (5 atoms, 2,592 k-points, spin-polarised): 13 min on 4 vCPUs (Intel Xeon).", "UppASD, classical Heisenberg Monte Carlo temperature scan with the model's ground state (1 spin and 547 couplings per cell, supercells of some thousands of spins): 36 min on 4 vCPUs (Intel Xeon).", "Together these used 3.3 vCPU-hours."]}}